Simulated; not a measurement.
{"material": "amorphous Ge₂₅Se₃₈Te₃₇", "family": "infrared chalcogenide glasses", "design": {"base": "Se", "second": "Ge", "second_percent": 25, "third": "Te", "third_percent": 37, "fourth": null, "fourth_percent": 0}, "nominal_atomic_percent": {"Ge": 25.0, "Se": 38.0, "Te": 37.0}, "method": "One cell of this glass, which learned potentials quenched from the melt and DFT then relaxed. One cell's values scatter about the glass's. The melts were cooled under a load, which was chosen to bring six trial glasses near their measured densities. So fast a quench leaves more disorder than a real glass has, and the composition may really crystallise or unmix. VASP then calculated the cells in r²SCAN+rVV10 at one k-point, without spin. A cell counts as relaxed if no force is over 0.15 eV/Å. A learned potential proposes how the ions follow a strain or a field, and directions in which it slides are pinned. That can leave one cell's modulus a fifth too high. The moduli are Voigt's averages, an upper bound. Neighbours are counted within 0.4 Å of the sum of their covalent radii but not across four-membered rings, and their means are over the atoms. The mean bond length averages each kind of bond's median. The formation energy is from the elements' crystals and molecules, whose runs had their own cutoff and k-meshes, with no correction. The electrons' responses are plain r²SCAN's. The spectrum is of independent electrons on a finer mesh, with the empty bands raised by HSE06's shift. Tauc's line is fitted where α is 100,000 to 400,000 per cm. The index is at 1550 nm, from that spectrum alone. The index leaves out the defects' absorption, below the Tauc gap or under 0.25 eV in r²SCAN. A nearly gapless cell's index can be a fifth from the others'.", "check_against_measurements": {"summary": "Against measurements on chalcogenide films and glasses, this method's mean error, and its root-mean-square error in a change, were: density 3% low and 4% (32 cases, and 1 with no value); Young's modulus 14% low and 20% (32 cases); index 7% high and 11% (18 cases); dielectric constant κ 4% high and 24% (8 cases, and 2 with no value); Tauc gap 22% low and 29% (27 cases). Over amorphous materials of all sorts, they were 1% high and 2% for 50 bond lengths, and 1% high and 13% for 53 coordination numbers. Between like materials the Tauc gap did no better than predicting no change. There were too few cases to judge dielectric constant κ. No formation energy or thermal conductivity was compared.", "properties": {"density": {"bar": "met", "least_change_taken_as_resolved": "10%"}, "Young's modulus": {"bar": "missed, with an error in a change of 20%, against a bar of 13% and 44% for predicting no change", "least_change_taken_as_resolved": "22%"}, "refractive index": {"bar": "missed, with an error in a change of 11%, against a bar of 3.5% and 22% for predicting no change", "least_change_taken_as_resolved": "13%"}, "mean bond length": {"bar": "missed, with an error in a change of 2.7% among films, against a bar of 2% and 22% for predicting no change", "least_change_taken_as_resolved": "4%"}, "mean coordination number": {"bar": "missed, with an error in a change of 13% (15% among films), against a bar of 10% and 69% for predicting no change", "least_change_taken_as_resolved": "17%"}}, "failed": {"Tauc gap, between like materials": "an error in a change of 29%, against a bar of 9% and 24% for predicting no change"}}, "atoms_in_the_cell": {"Ge": 25, "Se": 38, "Te": 37}, "density_g_per_cm3": 4.826, "youngs_modulus_gpa": 15.647, "mean_coordination": 2.52, "mean_bond_length_angstrom": 2.523, "formation_energy_ev_per_atom": -0.07, "static_dielectric_constant": 14.862, "refractive_index": 3.161, "tauc_gap_ev": 0.95, "bulk_modulus_gpa": 12.227, "shear_modulus_gpa": 6.08, "electronic_dielectric_constant": 9.349, "hse06_gap_between_levels_at_gamma_ev": 1.144, "failures": [], "structure_from_the_learned_potential": {"cubic_cell_side_angstrom": 14.784, "positions_angstrom": {"Ge": [[0.376, 2.703, 7.062], [3.767, 10.382, 3.856], [8.263, 13.054, 8.512], [3.371, 5.964, 14.393], [13.164, 6.921, 10.411], [7.537, 14.403, 5.371], [9.606, 12.482, 14.479], [6.254, 6.311, 7.792], [8.159, 5.874, 5.542], [4.817, 6.942, 3.822], [1.757, 14.657, 12.182], [5.502, 12.373, 6.291], [0.332, 8.124, 13.765], [13.243, 8.006, 7.01], [2.312, 2.3, 4.034], [1.824, 4.647, 9.268], [3.795, 3.072, 13.365], [3.668, 4.349, 6.498], [2.167, 11.047, 12.829], [1.076, 9.426, 9.699], [4.867, 13.696, 3.111], [11.137, 7.257, 4.32], [13.917, 2.203, 2.317], [9.035, 13.965, 11.31], [7.992, 0.688, 1.776]], "Se": [[6.25, 14.092, 1.076], [5.353, 1.445, 12.732], [5.591, 14.729, 6.692], [7.88, 1.508, 4.028], [13.536, 11.376, 5.233], [4.176, 4.023, 0.738], [5.731, 9.189, 4.245], [0.569, 3.785, 3.392], [0.311, 2.688, 9.398], [3.287, 11.819, 5.725], [7.078, 5.93, 3.452], [1.699, 9.785, 0.023], [7.778, 13.039, 13.085], [6.962, 12.306, 4.335], [13.643, 2.615, 0.009], [1.788, 9.035, 3.735], [7.109, 4.251, 6.931], [3.926, 11.715, 1.915], [9.443, 13.929, 6.652], [10.655, 0.801, 11.991], [1.305, 4.902, 6.639], [13.493, 7.319, 4.732], [7.362, 0.017, 9.853], [4.347, 3.457, 4.404], [4.238, 6.694, 6.46], [10.453, 5.41, 5.67], [11.362, 12.01, 12.902], [10.166, 9.294, 4.894], [3.346, 10.018, 9.34], [3.718, 5.131, 12.154], [2.787, 13.179, 13.743], [13.241, 5.97, 8.249], [1.67, 2.096, 13.112], [7.755, 7.848, 6.808], [0.506, 9.208, 7.395], [12.784, 5.024, 11.804], [10.037, 12.325, 9.898], [1.854, 1.128, 6.07]], "Te": [[11.874, 12.666, 3.633], [13.937, 14.666, 12.075], [10.02, 6.817, 1.998], [11.562, 2.728, 3.247], [6.636, 11.065, 8.19], [9.43, 3.919, 9.659], [13.497, 13.888, 8.786], [8.562, 8.868, 12.839], [1.337, 13.06, 8.506], [0.406, 11.157, 3.26], [13.336, 12.892, 14.254], [10.248, 4.963, 12.091], [11.091, 3.08, 0.437], [2.988, 14.714, 9.874], [13.109, 14.485, 6.089], [14.715, 11.005, 11.434], [12.617, 8.705, 13.892], [12.646, 2.46, 6.324], [12.115, 10.589, 1.697], [7.555, 2.723, 12.956], [9.353, 10.36, 1.178], [0.882, 5.997, 0.336], [8.536, 8.092, 10.113], [4.81, 8.088, 0.123], [6.209, 6.535, 10.36], [4.066, 9.533, 11.748], [10.389, 14.468, 1.206], [0.044, 14.529, 2.559], [0.953, 7.212, 11.229], [2.583, 0.725, 1.986], [11.071, 9.35, 7.466], [11.878, 9.144, 10.377], [11.194, 1.79, 9.715], [7.813, 3.183, 0.88], [4.231, 3.374, 8.789], [11.927, 6.083, 0.197], [7.212, 6.847, 14.054]]}}, "structure_relaxed_by_dft": {"cubic_cell_side_angstrom": 14.861, "positions_angstrom": {"Ge": [[0.36, 2.661, 7.024], [3.764, 10.498, 3.89], [8.403, 13.131, 8.53], [3.47, 5.975, 14.505], [13.215, 6.945, 10.506], [7.622, 14.452, 5.381], [9.627, 12.574, 14.536], [6.224, 6.468, 7.816], [8.134, 5.937, 5.563], [4.809, 7.021, 3.822], [1.824, 14.709, 12.271], [5.566, 12.423, 6.363], [0.415, 8.158, 13.862], [13.244, 8.05, 7.099], [2.351, 2.326, 4.071], [1.711, 4.709, 9.231], [3.887, 3.081, 13.369], [3.646, 4.449, 6.525], [2.201, 11.131, 12.875], [1.069, 9.344, 9.782], [4.867, 13.849, 3.193], [11.155, 7.279, 4.394], [14.028, 2.258, 2.263], [9.118, 14.059, 11.364], [8.04, 0.62, 1.752]], "Se": [[6.246, 14.13, 1.114], [5.488, 1.515, 12.681], [5.697, 14.796, 6.754], [7.928, 1.469, 3.999], [13.528, 11.373, 5.21], [4.28, 3.979, 0.693], [5.745, 9.268, 4.121], [0.618, 3.812, 3.403], [0.233, 2.719, 9.361], [3.342, 11.824, 5.871], [7.056, 5.957, 3.468], [1.8, 9.842, 0.003], [7.81, 13.17, 13.129], [6.99, 12.357, 4.38], [13.756, 2.689, 14.826], [1.782, 9.134, 3.751], [7.043, 4.363, 7.012], [3.843, 11.905, 2.013], [9.563, 14.008, 6.647], [10.768, 0.76, 12.101], [1.252, 4.898, 6.616], [13.507, 7.323, 4.834], [7.492, 0.039, 9.841], [4.359, 3.547, 4.455], [4.184, 6.804, 6.5], [10.421, 5.433, 5.737], [11.42, 11.998, 13.033], [10.204, 9.334, 4.96], [3.334, 9.971, 9.418], [3.783, 5.191, 12.242], [2.829, 13.249, 13.86], [13.23, 6.006, 8.334], [1.748, 2.081, 13.15], [7.739, 7.948, 6.778], [0.465, 9.21, 7.479], [12.758, 5.025, 11.867], [10.143, 12.404, 9.971], [1.905, 1.102, 6.09]], "Te": [[11.849, 12.719, 3.637], [14.068, 14.693, 12.167], [10.107, 6.887, 2.035], [11.669, 2.734, 3.216], [6.763, 11.136, 8.25], [9.365, 3.872, 9.831], [13.558, 13.923, 8.774], [8.467, 9.011, 12.856], [1.324, 13.084, 8.629], [0.236, 11.063, 3.144], [13.364, 12.996, 14.369], [10.241, 5.147, 12.177], [11.168, 3.092, 0.383], [2.974, 14.808, 9.921], [13.34, 14.402, 6.044], [14.789, 10.934, 11.53], [12.761, 8.671, 14.05], [12.764, 2.321, 6.188], [12.005, 10.622, 1.689], [7.701, 2.798, 12.913], [9.247, 10.503, 1.17], [0.993, 6.039, 0.403], [8.578, 8.209, 10.155], [5.003, 8.017, 0.243], [6.185, 6.766, 10.373], [4.054, 9.551, 11.823], [10.46, 14.492, 1.263], [0.11, 14.668, 2.558], [0.961, 7.112, 11.32], [2.645, 0.779, 1.996], [11.076, 9.392, 7.546], [12.022, 9.206, 10.448], [11.229, 1.846, 9.859], [7.931, 3.109, 0.815], [4.188, 3.48, 8.811], [11.975, 6.088, 0.207], [7.4, 6.892, 14.225]]}}, "run_times": ["melt and quench on a learned NEP in LAMMPS, and an anneal on PET-MAD-S 1.6, 6 runs (100 atoms): 657 to 1,114 s each on 4 vCPUs (AMD EPYC, Intel Xeon).", "r²SCAN+rVV10 relaxation in VASP, 6 runs (100 atoms): 599 to 1,266 s each on 16 vCPUs (AMD EPYC).", "r²SCAN response to a field in VASP, 4 runs (100 atoms): 1,834 to 4,206 s each on 16 vCPUs (AMD EPYC).", "r²SCAN+rVV10 force constants in VASP, 4 runs (100 atoms): 787 to 1,098 s each on 16 vCPUs (AMD EPYC, Intel Xeon).", "r²SCAN+rVV10 elastic constants in VASP, 6 runs (100 atoms): 796 to 1,374 s each on 16 vCPUs (AMD EPYC).", "HSE06 levels in VASP, 4 runs (100 atoms): 182 to 254 s each on 16 vCPUs (AMD EPYC, Intel Xeon).", "r²SCAN optical spectrum in VASP, 4 runs (100 atoms): 488 to 933 s each on 16 vCPUs (AMD EPYC)."]}